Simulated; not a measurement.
{"formula": "BaLa2PtO5", "space_group": "P4/mbm", "property": "lattice thermal conductivity", "of": {"temperature_K": 300}, "method": {"name": "the phonons' Boltzmann equation with three-phonon, four-phonon and isotope scattering, and wave-like tunnelling between branches, on forces from r²SCAN", "program": "The DFT code, phono3py 4.13 and FourPhonon 1.3, with our own scripts for the force constants", "known_error": "In our test of r²SCAN near 300 K on 44 crystals that are bonded in three dimensions, it lay typically 13% above single crystals' measured values and 50% above polycrystals', and one in ten was off by a factor of 2."}, "notes": ["The conductivity is a mean over directions, for the perfect lattice as it is at 0 K, whether or not that survives to this temperature.", "The force constants were fitted to the forces in 66 randomly displaced supercells, with Born charges found by perturbation theory with r²SCAN.", "The strongest bonds set the cubic forces' share, which says little of a loosely held atom.", "The carriers' medians are weighted by the heat that each mode carries, and that of the free path needn't be the product of the other two. These medians follow whichever modes still carry the heat, so more scattering can raise them.", "Branches are counted from the lowest at each wavevector.", "The phonons' mesh has 441 wavevectors, and a listed mode's share of the heat is that of all its equivalent wavevectors together. The modes nearest Γ also stand for the longer waves that the mesh misses, so their shares, and those of the lowest frequencies, depend on the mesh.", "Tunnelling between branches is in the conductivity, and is left out of the shares of the heat and of the medians.", "The grains' walls are taken to scatter every phonon. The values by axis within one grain have the bulk crystal's tunnelling.", "Wavevectors q are in the reciprocal axes of the conventional cell.", "The values leave out spin–orbit coupling.", "The remaining notes are on the crystal's structure and ground state.", "In our tests on compounds of Rh, Ir, Pd, Pt or Au with oxygen or a halogen, the gap in r²SCAN was typically 30 to 50% narrower than HSE06's, which may itself be too wide.", "With spin–orbit coupling a gap in r²SCAN is usually too narrow, so it needn't be nearer the real one than the gap without."], "values": {"conductivity_W_per_m_K": 2.6, "conductivity_by_axis_W_per_m_K": {"a": 2.5, "b": 2.5, "c": 2.8}, "isotopically_pure_conductivity_W_per_m_K": 2.6, "conductivity_in_100_nm_grains_W_per_m_K": 2.2, "conductivity_by_axis_within_one_100_nm_grain_W_per_m_K": {"a": 2.1, "b": 2.1, "c": 2.3}, "frequency_below_which_heat_is_carried_in_100_nm_grains_cm-1": {"50%": 88, "90%": 333}, "percent_of_heat_by_the_lowest_three_branches_in_100_nm_grains": 45, "lattice_thermal_diffusivity_mm2_per_s": 1.2, "isochoric_heat_capacity_MJ_per_m3_K": 2.25, "heat_carriers": {"median_free_path_nm": 7.8, "median_speed_km_per_s": 2.2, "median_lifetime_ps": 4.5, "percent_of_heat_capacity_that_carries_half_the_heat": 1.9}, "frequency_below_which_heat_is_carried_cm-1": {"50%": 57, "90%": 297}, "percent_of_heat_by_frequency_cm-1": {"0 to 100": 62, "100 to 200": 20, "200 to 300": 9, "300 to 400": 4, "400 to 500": 0, "500 to 600": 2, "over 600": 3}, "percent_of_heat_by_branch": {"1": 14, "2": 21, "3": 18, "4": 1, "5": 1, "6": 0, "7 to 54": 44}, "modes_that_carry_the_most_heat": [{"branch": 3, "at": "q = (1/7, 0, 1/9)", "equivalent_wavevectors": 8, "frequency_cm-1": 43, "speed_km_per_s": 4.4, "lifetime_ps": 11, "percent_of_heat": 4.0}, {"branch": 2, "at": "q = (1/7, 0, 0)", "equivalent_wavevectors": 4, "frequency_cm-1": 19, "speed_km_per_s": 2.7, "lifetime_ps": 47, "percent_of_heat": 4.0}, {"branch": 3, "at": "q = (0, 0, 1/9)", "equivalent_wavevectors": 2, "frequency_cm-1": 32, "speed_km_per_s": 5.0, "lifetime_ps": 30, "percent_of_heat": 3.9}, {"branch": 3, "at": "q = (1/7, 0, 0)", "equivalent_wavevectors": 4, "frequency_cm-1": 33, "speed_km_per_s": 4.5, "lifetime_ps": 15, "percent_of_heat": 3.6}, {"branch": 2, "at": "q = (1/7, 0, 1/9)", "equivalent_wavevectors": 8, "frequency_cm-1": 25, "speed_km_per_s": 2.6, "lifetime_ps": 26, "percent_of_heat": 3.4}, {"branch": 1, "at": "q = (1/7, 0, 1/9)", "equivalent_wavevectors": 8, "frequency_cm-1": 23, "speed_km_per_s": 2.4, "lifetime_ps": 18, "percent_of_heat": 2.0}, {"branch": 2, "at": "q = (1/7, 1/7, 1/9)", "equivalent_wavevectors": 8, "frequency_cm-1": 31, "speed_km_per_s": 2.5, "lifetime_ps": 17, "percent_of_heat": 1.9}, {"branch": 3, "at": "q = (1/7, 1/7, 1/9)", "equivalent_wavevectors": 8, "frequency_cm-1": 53, "speed_km_per_s": 3.9, "lifetime_ps": 6.8, "percent_of_heat": 1.8}], "heat_capacity_weighted_anharmonic_linewidth_percent_of_frequency": 3.0, "cubic_forces_at_classical_thermal_displacements_percent_of_harmonic": 16, "four_phonon_percent_of_heat_carrying_phonons_scattering": 11, "tunnelling_percent_of_conductivity": 17}, "structure": {"cell": {"a": 6.908, "c": 5.945}, "sites": [["Ba", "2a", 0, 0, 0], ["La", "4h", 0.1753, 0.6753, 0.5], ["Pt", "2d", 0, 0.5, 0], ["O", "2b", 0, 0, 0.5], ["O", "8k", 0.3586, 0.8586, 0.2464]], "relaxed_in": "r²SCAN", "starting_structure": "a measured one from the Crystallography Open Database"}, "ground_state": {"method": "r²SCAN", "program": "dft", "energy_above_hull_meV_per_atom": 0, "magnetic_order": "none"}, "notes_on_the_results": {"notes": ["The conductivity would be 11% higher without four-phonon scattering, and unchanged in the relaxation-time approximation.", "Our own correction for the longest sound waves, which phono3py's mesh samples poorly, gives 10% of the conductivity.", "Tunnelling isn't calculated again for the mean values without four-phonon scattering, with one isotope of each element and in grains, but is held at 0.44 W/(m K).", "By the fitted force constants, the lowest optical mode at Γ is 73 cm⁻¹, moving the atoms mostly perpendicular to c, with 100% of its kinetic energy on La; and the lowest mode of the waves that double the cell, at Z, is 52 cm⁻¹, with 66% of its kinetic energy on Ba and 23% on La.", "A separate calculation of its harmonic spectrum, by frozen waves, found no imaginary mode at its own wavevectors."]}, "run_times": {"this_property": ["Drawing of randomly displaced supercells: 2 s on 4 vCPUs (AMD EPYC).", "r²SCAN single point, 64 runs: from 12 s (72 atoms, 4 k-points) to 43 s (90 atoms, 2×2×2 k-mesh) on 16 vCPUs (AMD EPYC), summing to 20 min.", "r²SCAN single point, 6 runs (54 atoms, 4 k-points): 22 to 25 s each on 4 vCPUs (AMD EPYC), summing to 2.4 min.", "r²SCAN DFPT permittivity and Born charges with their ground state (18 atoms, 36 k-points, further k-points of its own for the field's response): 19 s on 16 vCPUs (AMD EPYC).", "phono3py and FourPhonon, phonon Boltzmann transport with three-phonon scattering and randomly sampled four-phonon processes, after a fit of force constants to given forces (18 atoms, 441 three-phonon q-points): 2.8 min on 16 vCPUs (Intel Xeon).", "Together these used 6.3 vCPU-hours."]}}